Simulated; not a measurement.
{"formula": "Fe5Zn2Ga", "space_group": "I4/mmm", "property": "electric field gradients and quadrupole couplings", "method": {"name": "r²SCAN", "program": "dft", "known_error": "In our tests on 74 crystals, none a known magnet or with a U, 83 quadrupole couplings lay typically 10% from the measured ones, but small ones can be far off, and in four salts with nearly degenerate d orbitals Fe's Mössbauer splittings were mostly 1.6 to 3 times too large."}, "notes": ["The gradients are for atoms at rest. Vzz is the tensor's principal value of largest size. A coupling is the size of eQVzz/h, for the isotope's tabulated quadrupole moment Q (Stone, IAEA, INDC(NDS)-0833, 2021). A site's number counts its element's sites in the structure's order.", "The gradients are those of the magnetic state, whose order, uneven filling of the orbitals or slight distortion can give a site a gradient or an asymmetry that the structure's symmetry forbids. Where it makes a site's atoms differ, the largest is given. An NQR line leaves out the hyperfine field of that order, which would split it.", "The remaining notes are on the crystal's structure and ground state.", "r²SCAN puts the magnetic metals Cr, Fe and Co too low in energy beside many of their compounds, so one that has been made can seem unstable, most of all where that element is among its competing phases.", "r²SCAN can give a metal moments that are too large, or that the real one lacks, and can choose the wrong order."], "caution": "Some of these results are doubtful; see the notes after them.", "structure": {"cell": {"a": 3.582, "c": 15.426}, "sites": [["Fe", "2a", 0, 0, 0], ["Fe", "8g", 0, 0.5, 0.1242], ["Zn", "4e", 0, 0, 0.2476], ["Ga", "2b", 0, 0, 0.5]], "relaxed_in": "r²SCAN", "starting_structure": "a calculated one from the Alexandria database"}, "values": {"sites": {"Fe1": {"Vzz_1e21_V_per_m2": -9.05, "asymmetry": 0.0}, "Fe2": {"Vzz_1e21_V_per_m2": 3.45, "asymmetry": 0.94}, "Zn": {"Vzz_1e21_V_per_m2": -3.92, "asymmetry": 0.0, "isotope": "67Zn", "quadrupole_coupling_size_MHz": 11.6, "highest_NQR_line_MHz": 3.47}, "Ga": {"Vzz_1e21_V_per_m2": -0.8, "asymmetry": 0.0, "Vzz_axis": "along c", "isotope": "69Ga", "quadrupole_coupling_size_MHz": 3.32, "highest_NQR_line_MHz": 1.66}}}, "ground_state": {"method": "r²SCAN", "program": "dft", "energy_above_hull_meV_per_atom": 21, "magnetic_order": "ferromagnetic"}, "notes_on_the_results": {"notes": ["By Löwdin's projections, Ga's p orbital along the axis of Vzz holds 1.04 electrons, and the two across it 0.94 each on average. These counts move charge from anions to cations, so they compare only between sites with like neighbours, and to about 0.03 electron. In our tests an imbalance of under 0.2 electron followed the gradient poorly.", "At Fe1, Fe2 and Zn, a coarser mesh of k-points may change the gradient by up to a quarter, or by 0.04 × 10²¹ V/m² where it is small.", "Where the asymmetry is near 1, Vzz's sign and axis say little."]}, "run_times": {"this_property": ["r²SCAN single point with electric field gradients, 2 runs (8 atoms, spin-polarised): 30 s (1,944 k-points) and 70 s (4,096 k-points) on 16 vCPUs (AMD EPYC).", "r²SCAN single point (8 atoms, 1,125 k-points, spin-polarised): 76 s on 4 vCPUs (AMD EPYC).", "Together these used 32 vCPU-minutes."]}}